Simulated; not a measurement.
{"formula": "SrAlSi5O2N7", "space_group": "P1", "property": "Seebeck coefficient against doping and temperature", "of": {"carriers": "holes"}, "method": {"name": "Boltzmann equation at a constant relaxation time, on r²SCAN's bands with spin–orbit coupling", "program": "The DFT code and BoltzTraP2 26.3.1", "known_error": "In our only tests with gaps over 1 eV in r²SCAN, on three oxides and TiCoSb, whose gaps reach 2.2 eV, it fell short of all 14 measured coefficients, typically by a third."}, "notes": ["BoltzTraP2 interpolated the bands from 293 k-points that symmetry leaves distinct, and misses further points near the edges by about 1 meV.", "Each mass is that of one parabolic band with as many holes and the same conductivity or Seebeck coefficient.", "The values without an axis are for grains of all orientations side by side. In so low a symmetry the axes are the conductivity's principal ones, which are found anew at each doping and temperature.", "While one sign of carrier conducts, the coefficient depends on how the relaxation time changes with energy, and not on its length. The second set of values has scattering in proportion to the density of states, which in doped crystals missed measurements by more, nearly always falling short, and sometimes had the wrong sign.", "The highest power factor is sought among the dopings of 10¹⁷ to 10²¹ per cm³ that give the coefficient the carriers' own sign, and leave the Fermi level within 0.5 eV of the gap.", "Doping only moves the Fermi level in the static crystal's bands, which is crude at 10²¹ per cm³. Phonon drag and polarons are left out, and whether the crystal can be so doped or so heated isn't calculated.", "The remaining notes are on the crystal's structure and ground state.", "The gap in r²SCAN is typically 20 to 30% too narrow, by our tests."], "structure": {"cell": {"a": 4.897, "b": 6.782, "c": 6.814, "alpha": 74.94, "beta": 69.41, "gamma": 68.91}, "sites": [["Sr", "1a", 0, 0, 0], ["Al", "1a", 0.5637, 0.4952, 0.1316], ["Si", "1a", 0.065, 0.2982, 0.3182], ["Si", "1a", 0.2277, 0.8231, 0.4648], ["Si", "1a", 0.2449, 0.4329, 0.8385], ["Si", "1a", 0.5581, 0.1079, 0.518], ["Si", "1a", 0.7322, 0.624, 0.6439], ["O", "1a", 0.3531, 0.7394, 0.2334], ["O", "1a", 0.8157, 0.4651, 0.4758], ["N", "1a", 0.0548, 0.651, 0.6694], ["N", "1a", 0.3768, 0.193, 0.754], ["N", "1a", 0.4328, 0.2638, 0.3018], ["N", "1a", 0.5072, 0.5268, 0.8728], ["N", "1a", 0.5132, 0.8595, 0.5328], ["N", "1a", 0.958, 0.0652, 0.4276], ["N", "1a", 0.9814, 0.4039, 0.0828]], "relaxed_in": "r²SCAN", "starting_structure": "a calculated one from the Materials Project"}, "values": {"net_doping_per_cm3": [1e+18, 1e+19, 1e+20, 1e+21], "seebeck_coefficient_microvolt_per_K": {"300 K": [600, 402, 212, 71], "600 K": [692, 494, 299, 121], "900 K": [740, 542, 345, 155]}, "seebeck_coefficient_with_scattering_by_density_of_states_microvolt_per_K": {"300 K": [542, 345, 160, 22], "600 K": [629, 431, 236, 59], "900 K": [680, 482, 284, 96]}, "seebeck_coefficient_by_axis_microvolt_per_K": {"best conducting": {"300 K": [597, 399, 209, 74], "600 K": [688, 490, 295, 126], "900 K": [743, 544, 347, 157]}, "second": {"300 K": [602, 405, 215, 69], "600 K": [697, 499, 303, 118], "900 K": [740, 542, 344, 156]}, "third": {"300 K": [603, 406, 215, 68], "600 K": [691, 492, 296, 115], "900 K": [734, 536, 338, 146]}}, "conductivity_over_relaxation_time_1e18_per_ohm_m_s": {"300 K": [0.013, 0.13, 1.3, 11], "600 K": [0.011, 0.11, 1.1, 9.0], "900 K": [0.0085, 0.085, 0.84, 7.1]}, "conductivity_over_relaxation_time_by_axis_1e18_per_ohm_m_s": {"best conducting": {"300 K": [0.018, 0.18, 1.8, 15], "600 K": [0.015, 0.15, 1.4, 12], "900 K": [0.011, 0.11, 1.1, 9.5]}, "second": {"300 K": [0.017, 0.17, 1.7, 14], "600 K": [0.014, 0.14, 1.4, 12], "900 K": [0.011, 0.11, 1.1, 9.1]}, "third": {"300 K": [0.0051, 0.051, 0.5, 4.3], "600 K": [0.0043, 0.043, 0.42, 3.4], "900 K": [0.0032, 0.032, 0.31, 2.6]}}, "fermi_level_below_the_valence_band_top_eV": {"300 K": [-0.12, -0.06, 0.01, 0.14], "600 K": [-0.29, -0.17, -0.05, 0.11], "900 K": [-0.5, -0.32, -0.14, 0.06]}, "conductivity_mass_in_electron_masses": {"300 K": [2.1, 2.1, 2.1, 2.6], "600 K": [2.5, 2.5, 2.6, 3.1], "900 K": [3.3, 3.3, 3.4, 4.0]}, "seebeck_mass_in_electron_masses": {"300 K": [2.3, 2.3, 2.3, 2.5], "600 K": [2.3, 2.3, 2.3, 2.3], "900 K": [2.3, 2.3, 2.2, 2.1]}, "highest_power_factor_over_relaxation_time_1e10_W_per_m_K2_s": {"300 K": 6.8, "600 K": 15, "900 K": 18}, "doping_at_that_power_factor_per_cm3": {"300 K": 3e+20, "600 K": 5e+20, "900 K": 7e+20}, "seebeck_coefficient_at_that_power_factor_microvolt_per_K": {"300 K": 138, "600 K": 165, "900 K": 182}, "gap_of_these_bands_eV": 3.97}, "ground_state": {"method": "r²SCAN", "program": "dft", "energy_above_hull_meV_per_atom": 21, "magnetic_order": "none"}, "notes_on_the_results": {"notes": ["The bands have a gap of 3.97 eV, against a gap of 3.97 eV without spin–orbit coupling.", "Within 0.3 eV of their top, the valence bands have maxima at the zone-boundary point k = (0, 0.5, 0.5) (one valley). Here k is in the reciprocal axes of the conventional cell. Valleys with a barrier of under 15 meV between them count as one."]}, "run_times": {"this_property": ["r²SCAN+SOC single point with band energies, 3 runs (16 atoms, 60 k-points): from 21 s (bands at 32 k-points) to 49 s (bands at 179 k-points) on 16 vCPUs (AMD EPYC), summing to 1.8 min.", "BoltzTraP2, band interpolation and Boltzmann transport (16 atoms, 10 bands, 293 irreducible k-points): 14 s on 4 vCPUs (Intel Xeon).", "BoltzTraP2, band interpolation and search for valleys (16 atoms, 10 bands, 293 irreducible k-points): 5 s on 4 vCPUs (Intel Xeon).", "Together these used 29 vCPU-minutes."]}}